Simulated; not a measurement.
{"formula": "C6H12PON3", "space_group": "R3m", "property": "effective masses", "method": {"name": "r²SCAN+rVV10 without spin–orbit coupling or phonons, as the bare bands' conductivity masses, averaged over each edge's carriers at 300 K", "program": "The DFT code and BoltzTraP2 26.3.1", "known_error": "We have no test on crystals of molecules, whose masses depend strongly on the functional, and whose real carriers often hop as small polarons."}, "notes": ["A carrier's mass is the harmonic mean over directions.", "The distance to the next band is the least at one k-point, among the states within 0.1 eV of the edge.", "Coordinates of k are in the reciprocal axes of the conventional cell.", "The remaining notes are on the crystal's structure and ground state.", "In a crystal of molecules, the gap in r²SCAN+rVV10 was typically 35 to 45% narrower than by G₀W₀ in our tests."], "values": {"electron_mass_mₑ": 1.1, "electron_masses_by_direction_mₑ": {"in the ab plane": 1.2, "along c": 0.95}, "electron_density_of_states_mass_mₑ": 1.7, "effective_density_of_conduction_states_at_300_K_per_cm3": 5.7e+19, "conduction_bottom_at": "near k = (0, 1, 0.05)", "distance_to_the_next_conduction_band_eV": 0.83, "hole_mass_mₑ": 2.6, "hole_masses_by_direction_mₑ": {"in the ab plane": 2.3, "along c": 3.4}, "hole_density_of_states_mass_mₑ": 4.4, "effective_density_of_valence_states_at_300_K_per_cm3": 2.3e+20, "valence_top_at": "zone-boundary point k = (0, 1, 0.5)", "distance_to_the_next_valence_band_eV": 0.0}, "structure": {"cell": {"a": 9.167, "c": 7.276}, "sites": [["C", "9b", 0.0866, 0.9134, 0], ["C", "9b", 0.2315, 0.7685, 0.4043], ["H", "9b", 0.0856, 0.9144, 0.1501], ["H", "9b", 0.1516, 0.8484, 0.9501], ["H", "18c", 0.0989, 0.3922, 0.364], ["P", "3a", 0, 0, 0.6214], ["O", "3a", 0, 0, 0.4158], ["N", "9b", 0.2438, 0.7562, 0.6055]], "relaxed_in": "r²SCAN+rVV10", "starting_structure": "a measured one from the Crystallography Open Database"}, "ground_state": {"method": "r²SCAN+rVV10", "program": "dft", "energy_above_hull_meV_per_atom": 225, "magnetic_order": "none"}, "notes_on_the_results": {"notes": ["Two bands meet at the valence top, to within 5 meV."]}, "run_times": {"this_property": ["r²SCAN+rVV10 single point with band energies, 5 runs (23 atoms, 4×4×4 k-mesh): from 6 s (bands at 183 k-points) to 11 s (bands at 320 k-points) on 16 vCPUs, summing to 40 s.", "BoltzTraP2, band interpolation and Boltzmann transport (23 atoms, 3 bands, 348 irreducible k-points): 5 s on 4 vCPUs (Intel Xeon).", "Together these used 11 vCPU-minutes."]}}